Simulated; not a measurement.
{"formula": "Y2V4Al3C3", "space_group": "C2/c", "property": "Bader charges", "method": {"name": "r²SCAN, with Bader's analysis of the density", "program": "our DFT code", "known_error": "In our tests on over 100 crystals, our DFT code's and VASP's mean charges of an element differed by 0.01 e in the median, and by about 0.3 e at most, in perchlorates, where our DFT code's match a calculation with all the electrons."}, "notes": ["Sites are numbered by element in the order of the structure's list, and are given only where an element's atoms differ by 0.05 e or more.", "A Bader charge is not an oxidation state: in a salt it's usually smaller, and in an alloy it also counts how the atoms share the space.", "Our own script averages the atoms' charges, and gives any maximum of the density on a bond between two like atoms of a non-metal or metalloid to those atoms.", "Electrons between the atoms, as in an electride, count as an atom's unless the density has a maximum there."], "structure": {"cell": {"a": 9.387, "b": 5.411, "c": 13.826, "beta": 103.12}, "sites": [["Y", "8f", 0.0393, 0.0789, 0.8822], ["V", "8f", 0.108, 0.4027, 0.0716], ["V", "8f", 0.2329, 0.4244, 0.4285], ["Al", "4e", 0, 0.4223, 0.25], ["Al", "8f", 0.2486, 0.1642, 0.2513], ["C", "4c", 0.25, 0.25, 0], ["C", "8f", 0.0897, 0.2694, 0.5]], "relaxed_in": "r²SCAN", "starting_structure": "a calculated one from the Open Quantum Materials Database"}, "values": {"mean_charges_e": {"Y": 1.63, "V": 1.1, "Al": -0.7, "C": -1.86}, "charges_of_unlike_sites_e": {"C1": -1.9, "C2": -1.83}, "mean_basin_volumes_Å3": {"Y": 14.2, "V": 10.7, "Al": 20.6, "C": 12.6}}, "ground_state": {"method": "r²SCAN", "program": "our DFT code", "energy_above_hull_meV_per_atom": 1, "magnetic_order": "none"}, "run_times": {"this_property": ["Our DFT code, r²SCAN single point with Bader charges (24 atoms, 288 k-points): 31 s on 16 vCPUs (AMD EPYC)."]}}